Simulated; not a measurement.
{"formula": "Rb2CrSe2", "space_group": "Ibam", "property": "electric field gradients and quadrupole couplings", "method": {"name": "r²SCAN+rVV10", "program": "dft", "known_error": "In our tests on 74 crystals, none a known magnet or with a U, 83 quadrupole couplings lay typically 10% from the measured ones, but small ones can be far off, and in four salts with nearly degenerate d orbitals Fe's Mössbauer splittings were mostly 1.6 to 3 times too large."}, "notes": ["The gradients are for atoms at rest. Vzz is the tensor's principal value of largest size. A coupling is the size of eQVzz/h, for the isotope's tabulated quadrupole moment Q (Stone, IAEA, INDC(NDS)-0833, 2021).", "The gradients are those of the magnetic state, whose order, uneven filling of the orbitals or slight distortion can give a site a gradient or an asymmetry that the structure's symmetry forbids. Where it makes a site's atoms differ, the largest is given. An NQR line leaves out the hyperfine field of that order, which would split it.", "The remaining notes are on the crystal's structure and ground state.", "Without a U, the gap in r²SCAN+rVV10 of a compound with moments on an open d shell can be several times too narrow.", "r²SCAN+rVV10 can choose the wrong magnetic order, or give one to a crystal that really has none."], "caution": "Some of these results are doubtful; see the notes after them.", "structure": {"cell": {"a": 6.938, "b": 14.091, "c": 6.567}, "sites": [["Rb", "8j", 0.1594, 0.3539, 0], ["Cr", "4a", 0, 0, 0.25], ["Se", "8j", 0.1621, 0.1101, 0]], "relaxed_in": "r²SCAN+rVV10", "starting_structure": "a calculated one from the Alexandria database"}, "values": {"sites": {"Rb": {"Vzz_1e21_V_per_m2": 2.78, "asymmetry": 0.65, "Vzz_axis": "along c", "isotope": "87Rb", "quadrupole_coupling_size_MHz": 8.98, "highest_NQR_line_MHz": 4.8}, "Cr": {"Vzz_1e21_V_per_m2": -4.59, "asymmetry": 0.11, "isotope": "53Cr", "quadrupole_coupling_size_MHz": 16.6, "highest_NQR_line_MHz": 8.34}, "Se": {"Vzz_1e21_V_per_m2": -5.99, "asymmetry": 0.99}}}, "ground_state": {"method": "r²SCAN+rVV10", "program": "dft", "energy_above_hull_meV_per_atom": 35, "magnetic_order": "antiferromagnetic"}, "notes_on_the_results": {"notes": ["Where the asymmetry is near 1, Vzz's sign and axis say little.", "The remaining notes are on the crystal's structure and ground state.", "The crystal lies 35 meV per atom above another structure of this formula, one from our own calculations in space group Immm."]}, "run_times": {"this_property": ["r²SCAN+rVV10 single point with electric field gradients (10 atoms, 128 k-points, spin-polarised): 16 s on 16 vCPUs (AMD EPYC)."]}}